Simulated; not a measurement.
{"formula": "ZnCr5S8", "space_group": "I-4m2", "property": "band gap", "method": {"name": "HSE06, without phonons or spin–orbit coupling", "program": "dft", "known_error": "In our tests on 44 magnetic insulators of 3d metals, HSE06 missed the measured gap, mostly an edge of absorption, by 0.7 eV on average, and was usually too wide."}, "notes": ["The least direct gap is taken within one spin.", "HSE06 can open a false gap in a magnetic chalcogenide, pnictide or intermetallic compound of V, Cr, Fe, Co or Ni that is really a metal, or make a real gap far too wide: in one of our tests three times the measured one.", "Coordinates of k are in the reciprocal axes of the conventional cell.", "The remaining notes are on the crystal's structure and ground state.", "r²SCAN can choose the wrong magnetic order, or give one to a crystal that really has none."], "caution": "The crystal's structure or ground state is in some doubt; see the notes after the results.", "values": {"band_gap_eV": 1.07, "gap_type": "indirect", "valence_top_at": "Γ", "conduction_bottom_at": "zone-boundary point k = (0, 0, 1)", "least_direct_gap_eV": 1.66, "least_direct_gap_at": "zone-boundary point k = (0, 0, 1)"}, "structure": {"cell": {"a": 7.228, "c": 9.652}, "sites": [["Zn", "2a", 0, 0, 0], ["Cr", "2c", 0, 0.5, 0.25], ["Cr", "8i", 0.2506, 0, 0.3755], ["S", "8i", 0.2195, 0, 0.6263], ["S", "8i", 0.2746, 0, 0.1282]], "relaxed_in": "r²SCAN", "starting_structure": "a calculated one from the Alexandria database"}, "ground_state": {"method": "r²SCAN", "program": "dft", "energy_above_hull_meV_per_atom": 19, "band_gap_eV": 0.12, "magnetic_order": "ferromagnetic"}, "notes_on_the_results": {"notes": ["Both edges belong to the majority spin.", "The remaining notes are on the crystal's structure and ground state.", "The crystal's relaxation began in space group F-43m with 14 atoms in the primitive cell, and didn't keep that symmetry.", "The gap depends on the magnetic order: on the k-points of the final runs in r²SCAN, an order with opposed spins at +6.9 meV per Cr has a gap about 0.5 eV wider than the given order's.", "Calculated moments can open a gap as narrow as this crystal's in one that is really a metal, as r²SCAN's do in TaSe₂, though a real gap may also be wider."]}, "run_times": {"this_property": ["HSE06 single point with band energies (14 atoms, 3×3×3 k-mesh, bands at 6 k-points, spin-polarised): 68 s on 16 vCPUs (Intel Xeon)."]}}